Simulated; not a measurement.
{"formula": "Sc5Sb3S", "space_group": "P6_3/mcm", "property": "relaxed structure and formation energy", "method": {"name": "r²SCAN", "program": "dft", "known_error": "On compounds other than oxides and halides in our tests, it missed measured formation enthalpies by 0.06 eV per atom and volumes by 1.6% on average. Its competing phases and elements may have used any of our builds. Put on one zero, their energies agreed within 0.13 meV per atom in nine of ten, but about one magnetic run in fifty ended in another state."}, "notes": ["A learned potential took the relaxation's first steps, and DFT finished it. No distortion of lower symmetry was looked for, except any that an order of spins or orbitals brings, so the crystal may be unstable against one.", "In our tests the cohesive energies of 22 transition metals missed by 0.4 eV per atom on average, and a compound carries its elements' errors in proportion.", "The states at the Fermi level are averaged over about 0.1 eV.", "A label such as Sc1 counts that element's sites, in the structure's order.", "Our list of phases has no other structure of this formula, so none was compared."], "caution": "Some of these results are doubtful; see the notes after them.", "structure": {"cell": {"a": 8.469, "c": 6.169}, "sites": [["Sc", "4d", "1/3", "2/3", 0], ["Sc", "6g", 0.2489, 0, 0.25], ["Sb", "6g", 0.6017, 0, 0.25], ["S", "2b", 0, 0, 0]], "relaxed_in": "r²SCAN", "before_relaxation": {"source": "a calculated one from the Open Quantum Materials Database", "space_group": "P6_3/mcm", "cell": {"a": 8.483, "c": 6.172}, "sites": [["Sc", "4d", "1/3", "2/3", 0], ["Sc", "6g", 0.2488, 0, 0.25], ["Sb", "6g", 0.6011, 0, 0.25], ["S", "2b", 0, 0, 0]]}}, "values": {"formation_energy_eV_per_atom": -1.278, "energy_above_hull_meV_per_atom": 4, "cohesive_energy_eV_per_atom": 4.69, "band_gap_eV": 0.0, "states_at_fermi_level_per_eV_per_atom": 0.62, "unenhanced_sommerfeld_coefficient_mJ_per_K2_per_mol_of_atoms": 1.46, "density_g_per_cm3": 5.39, "volume_Å3_per_atom": 21.29, "magnetic_order": "antiferromagnetic", "kind_of_order_is_decided_in_this_method": true, "net_moment_μB_per_formula_unit": 0.0, "formation_energy_with_spin_orbit_eV_per_atom": -1.277, "band_gap_with_spin_orbit_eV": 0.0, "states_at_fermi_level_with_spin_orbit_per_eV_per_atom": 0.62, "dimensions_of_bonding": 3, "is_polar": false, "nearest_neighbours_Å": {"Sc–S": 2.61, "Sc–Sb": 2.95}, "neighbours": {"Sc1": "6 Sb at 3.02 Å and 8 Sc (2 at 3.08 and 6 at 3.59 Å)", "Sc2": "2 S at 2.61 Å (72° apart), 5 Sb (2 at 2.95, 1 at 2.99 and 2 at 3.33 Å) and 10 Sc (4 at 3.59, 2 at 3.65 and 4 at 3.74 Å)", "Sb": "9 Sc at 2.95 to 3.33 Å", "S": "6 Sc at 2.61 Å [SSc₆ octahedron]"}, "shortest_distances_of_other_pairs_Å": {"Sb–Sb": 3.53}, "lowest_mixture_of_other_formulas": [{"formula": "Sc5Sb3", "space_group": "Pnma", "share_of_atoms": 0.444, "formation_energy_eV_per_atom": -0.973, "structure_is_from": "the Materials Project"}, {"formula": "Sc2SbS", "space_group": "Pnma", "share_of_atoms": 0.444, "formation_energy_eV_per_atom": -1.631, "structure_is_from": "OQMD"}, {"formula": "ScSb", "space_group": "Fm-3m", "share_of_atoms": 0.111, "formation_energy_eV_per_atom": -1.121, "structure_is_from": "the Materials Project"}], "energy_above_that_mixture_meV_per_atom": 4}, "notes_on_the_results": {"notes": ["The values with spin–orbit coupling rest on a further run, with no atom moved and the spins started along c. All the others leave it out. The coupling's change in the states at the Fermi level is only rough, above all near a band's edge, since its tetrahedra aren't corrected for the bands' curvature.", "The hull is built from a list of measured and predicted phases of these elements, in the same method. Most of those were relaxed by a learned potential and then loosely by DFT, which in a few left the potential's cell as it was. Where a further search of such a phase's structure and magnetic order ended lower and lowers the hull, that result counts.", "The formation energy is relative to hcp Sc (ferromagnetic in r²SCAN, unlike the real metal; the moments lower it by about 40 meV per atom), rhombohedral Sb and orthorhombic S₈.", "The relaxed crystal is itself among the listed phases, one from OQMD.", "DFT often gives a metal weak moments that the real one lacks, so this one's may not be real."]}, "run_times": {"relaxation_and_ground_state": ["The learned potential PET-MAD, first guess at the structure, which DFT may not use (18 atoms): 10 s on 4 vCPUs (Intel Xeon).", "r²SCAN single point, 13 runs: from 15 s (18 atoms, 150 k-points, light settings) to 6.7 min (18 atoms, 288 k-points, spin-polarised) on 4 vCPUs, summing to 18 min.", "r²SCAN single point, 5 runs (36 atoms, 108 k-points, spin-polarised, light settings): 44 s to 6.0 min each on 16 vCPUs, summing to 13 min.", "r²SCAN single point (36 atoms, 108 k-points, spin-polarised, light settings): 6 s on one H100 GPU.", "r²SCAN relaxation, 2 runs (18 atoms): 32 s (288 k-points, 4 steps) and 41 s (150 k-points, spin-polarised, 5 steps) on 16 vCPUs (Intel Xeon).", "r²SCAN single point with band energies (18 atoms, 288 k-points, bands at 78 k-points, spin-polarised): 57 s on 16 vCPUs (AMD EPYC).", "r²SCAN single point with density of states (18 atoms, 80 k-points, 640-point k-mesh for the density of states, spin-polarised): 65 s on 4 vCPUs (AMD EPYC 9R45).", "r²SCAN+SOC single point with density of states (18 atoms, 80 k-points, 640-point k-mesh for the density of states): 25 s on one H100 GPU.", "Together these used 5.3 vCPU-hours and 31 s of an H100."]}}